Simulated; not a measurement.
{"formula": "SrPdBi", "space_group": "P6_3/mmc", "property": "relaxed structure and formation energy", "method": {"name": "r²SCAN+rVV10", "program": "our DFT code", "known_error": "On compounds with a large volume per atom in our tests, it missed measured formation enthalpies by 0.06 eV per atom and volumes by 1.7% on average. Its competing phases and elements may have used any of our builds. Put on one zero, their energies agreed within 0.13 meV per atom in nine of ten, but about one magnetic run in fifty ended in another state."}, "notes": ["A learned potential took the relaxation's first steps, and DFT finished it. No distortion of lower symmetry was looked for, except any that an order of spins or orbitals brings, so the crystal may be unstable against one.", "The values with spin–orbit coupling rest on a further run, with no atom moved and the spins started along c. All the others leave it out. In our tests on six compounds, our DFT code and VASP differed by 0.01 eV per atom on average in the coupling's effect on the formation energy.", "The hull is built from a list of measured and predicted phases of these elements, in the same method. Most of those were relaxed by a learned potential and then loosely by DFT, which in a few left the potential's cell as it was.", "In our tests the cohesive energies of 22 transition metals missed by 0.4 eV per atom on average, and a compound carries its elements' errors in proportion.", "Without spin–orbit coupling, which lowers free atoms of Tl, Pb, Bi and Po, the cohesive energy is too high.", "The states at the Fermi level are averaged over about 0.1 eV.", "The formation energy is relative to fcc Sr (ferromagnetic in r²SCAN+rVV10, unlike the real metal; the moments lower that metal by about 8 meV per Sr atom), fcc Pd (ferromagnetic in r²SCAN+rVV10, unlike the real metal; the moments lower that metal by about 10 meV per Pd atom) and rhombohedral Bi."], "caution": "Some of these results are doubtful; see the notes after them.", "structure": {"cell": {"a": 4.652, "c": 9.061}, "sites": [["Sr", "2a", 0, 0, 0], ["Pd", "2c", "1/3", "2/3", 0.25], ["Bi", "2d", "1/3", "2/3", 0.75]], "relaxed_in": "r²SCAN+rVV10", "before_relaxation": {"source": "a guess, made by putting other elements into another crystal's structure, and relaxing or resizing it with learned potentials", "space_group": "P6_3/mmc", "cell": {"a": 4.653, "c": 9.171}, "sites": [["Sr", "2a", 0, 0, 0], ["Pd", "2c", "1/3", "2/3", 0.25], ["Bi", "2d", "1/3", "2/3", 0.75]]}}, "values": {"formation_energy_eV_per_atom": -0.791, "energy_above_hull_meV_per_atom": 41, "cohesive_energy_eV_per_atom": 3.77, "band_gap_eV": 0.0, "states_at_fermi_level_per_eV_per_atom": 0.9, "unenhanced_sommerfeld_coefficient_mJ_per_K2_per_mol_of_atoms": 2.12, "density_g_per_cm3": 7.88, "volume_Å3_per_atom": 28.3, "magnetic_order": "ferromagnetic", "kind_of_order_is_decided_in_this_method": false, "net_moment_μB_per_formula_unit": 0.15, "formation_energy_with_spin_orbit_eV_per_atom": -0.774, "band_gap_with_spin_orbit_eV": 0.0, "dimensions_of_bonding": 3, "is_polar": false, "nearest_neighbours_Å": {"Pd–Bi": 2.69, "Sr–Pd": 3.51}, "neighbours": {"Sr": "6 Pd at 3.51 Å and 6 Bi at 3.51 Å", "Pd": "3 Bi at 2.69 Å and 6 Sr at 3.51 Å", "Bi": "3 Pd at 2.69 Å and 6 Sr at 3.51 Å"}, "lowest_mixture_of_other_formulas": [{"formula": "Sr3Pd2Bi3", "space_group": "Cmcm", "share_of_atoms": 0.667, "formation_energy_eV_per_atom": -0.873, "structure_is_from": "Alexandria"}, {"formula": "SrPd2Bi", "space_group": "Pna2_1", "share_of_atoms": 0.333, "formation_energy_eV_per_atom": -0.677, "structure_is_by_analogy": true}], "energy_above_that_mixture_meV_per_atom": 16}, "notes_on_the_results": {"notes": ["The crystal lies 41 meV per atom above another structure of this formula, one built by analogy with a form of CaPdBi, in space group Pnma. That structure has a formation energy of −0.833 eV per atom and 26.0 Å³ per atom, and is listed with 12 atoms in its primitive cell. On its own mesh of k-points, that structure's gap is zero in r²SCAN+rVV10.", "The relaxed crystal is itself among the listed phases, one built by analogy with a form of SrPdAs.", "The magnetic order is undecided, since the lowest states are too close to rank with confidence. DFT often gives a metal weak moments that the real one lacks, so this one's may not be real.", "Its states at the Fermi level have no value with spin–orbit coupling, since the ground state and the further runs with it and without it don't all have the same net moment, which may or may not be the coupling's doing."]}, "run_times": {"relaxation_and_ground_state": ["The learned potential PET-MAD, first guess at the structure, which DFT may not use (6 atoms): 13 s on 4 vCPUs (Intel Xeon).", "Our DFT code, r²SCAN+rVV10 single point, 9 runs (6 atoms): from 9 s (75 k-points, spin-polarised) to 39 s (405 k-points, spin-polarised, light settings) on 4 vCPUs (Intel Xeon), summing to 3.5 min.", "Our DFT code, r²SCAN+rVV10 single point, 3 runs (12 atoms, spin-polarised, light settings): from 12 s (243 k-points) to 24 s (250 k-points) on 16 vCPUs (Intel Xeon), summing to 55 s.", "Our DFT code, r²SCAN+rVV10 relaxation, 3 runs (6 atoms, spin-polarised, 4 steps): from 11 s (256 k-points) to 25 s (726 k-points) on 16 vCPUs (Intel Xeon), summing to 48 s.", "Our DFT code, r²SCAN+rVV10 relaxation (6 atoms, 256 k-points, 2 steps): 14 s on 4 vCPUs (Intel Xeon).", "Our DFT code, r²SCAN+rVV10 single point with band energies (6 atoms, 726 k-points, bands at 128 k-points, spin-polarised): 24 s on 16 vCPUs (Intel Xeon).", "Our DFT code, r²SCAN+rVV10 single point with density of states, 2 runs (6 atoms, 196 k-points, 1,568-point k-mesh for the density of states, spin-polarised): 14 to 20 s each on 16 vCPUs (Intel Xeon).", "Our DFT code, r²SCAN+rVV10+SOC single point with density of states (6 atoms, 196 k-points, 1,568-point k-mesh for the density of states): 37 s on 16 vCPUs (Intel Xeon).", "Together these used 69 vCPU-minutes."]}}